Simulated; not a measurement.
{"film": "amorphous In–Ga oxide (In:Ga = 1:2)", "defect": "one added H", "method": "Plane-wave PAW DFT in VASP 6.6.1, with the potentials In_d, Ga_d_GW, Zn, O and H, at 450 eV, in a periodic amorphous cell of about 72 metal atoms, made self-consistent at the one k-point (¼, ¼, ¼). Each run begins with a rough one in PBEsol, which in a charged cell gives a BRMIX warning, as it starts from neutral atoms. Every run is a single point at a structure that r²SCAN relaxed in our DFT code, in a cell that a learned potential had quenched. A defect's structure is a minimum from a search about one site. It needn't be the lowest there, nor its charge the stable one. The cell has one defect for about 100 O, and a uniform background cancels any charge. Its O are matched to the perfect film's by the least movement, which also names any vacant site, and a distance from the defect is from the nearest of that site and its H. r²SCAN and LAK are meta-GGAs, and HSE06 is a screened hybrid. A shift is a core electron's binding energy, as XPS sees it, less its element's mean in the perfect cell. An initial-state shift has no hole, and is that of the depth of r²SCAN's 1s level, for the metals too. A shift with the hole comes from the cost in total energy of taking an electron from one atom's O 1s, In 3d, Ga 2p or Zn 2p shell and out of the cell, while the valence electrons relax, without spin, and the atoms and the other core electrons are held. That cost less the 1s level's depth is set against its mean over eight O, or two atoms of that metal, drawn at random from the perfect cell, and the difference is added to the initial-state shift. A defect's cell is aligned with the perfect one on the levels of the half of the atoms that lie furthest from the defect. The atoms described are any hydroxyl's O, the nearest metal to any H on metal and, where electrons are trapped, the nearby metal or pair of metals whose spheres gain most s electrons in r²SCAN. Beside an H, those must also match the metals that hold the electrons in our DFT code. If that leaves no O or no metal, the most changed one is added, which is that within 4 Å whose 1s level the defect moves most, up or down. In, Ga and Zn count as bonded to O within 2.65, 2.35 and 2.5 Å, and to H within 2.45, 2.2 and 2.25, and H to O within 1.3.", "film's_making": "The film is modelled by 8 cubic, periodic and stoichiometric cells of 180 atoms, with no surface and no hydrogen of their own. A learned potential cooled each from a melt, at 10 K/ps from 1,900 to 700 K, at no pressure. r²SCAN relaxed the cells to zero pressure, though a cube keeps a shear stress of about 1 GPa, and aged them: it put a vacancy (neutral, and +2) or a proton at each O, or a hydride beside each metal atom, relaxed, undid that and relaxed again, and kept any form that was over 0.04 eV lower with no O–O or metal–metal bond. A wider search can still find lower ones. A sputtered or ALD film isn't made so, and its structure may differ.", "known_errors": "An initial-state shift can have the wrong sign beside a defect: in our first 450 or so defects, r²SCAN's hole added 0.4 to 1.0 eV at a hydroxyl, and took 0.3 to 1.0 eV from a metal with trapped electrons, 0.2 ± 0.1 from a hydride's metal and 0.1 ± 0.2 from an O beside a vacancy. Beside a charged defect that was alone, with no free carriers, the shifts would be roughly 0.2 eV higher for each positive charge and lower for each negative one, which can be 100% of them, and that isn't added. The few drawn atoms leave the zero of the shifts with a hole unsure by about 0.04 eV, or 8% of a shift of 0.5 eV. In five defects' cells, a cutoff of 600 eV or four k-points moved r²SCAN's shifts by at most 0.01 eV, or 2% of their mean size. Between gases, such shifts were within about 5% of those of PySCF with all electrons, though each metal had only two or three gases. No larger cell was tried, and no second code has repeated a film.", "lab_check": "Against hydroxyls' measured O 1s shifts in eight crystalline hydroxides and oxyhydroxides, r²SCAN's were 14% (0.16 eV) off on average, mostly too small, which passes our bar of 25%. LAK's and HSE06's were 12% off. In amorphous InGaZnO₄, ZnGa₂O₄ and ZnAl₂O₄, seven separations of O 1s from a metal's line, less the same in that metal's own oxide, were 92% (0.23 eV) off in r²SCAN, which misses that bar, though the sources themselves scatter by 0.1 to 0.3 eV. The shifts of metal–metal bonds in GaSe and InSe had the right sign and were 33% too small, but are too few for a test. No shift at a vacancy or a hydride was checked.", "series": "XPS shifts: added H atoms in amorphous In–Ga oxide (In:Ga = 1:2)", "cell": {"name": "cell 6, site 92", "atoms_with_no_defect": "In24 Ga48 O108", "side_Å": 13.07, "film's_density_g/cm³": 5.82}, "charge": "+1", "hydrogen_is": "a hydroxyl", "atoms_within_4_Å_of_the_defect_or_described_below,_by_their_numbers_in_this_cell,_xyz_in_Å": "H 180: 0.00 0.00 0.00; O 166: -0.21 0.34 0.93; O 92: 0.40 -0.77 -1.38; Ga 33: 1.48 -0.02 1.65; Ga 36: -1.22 -1.54 -1.43; O 119: -1.47 -2.06 0.31; O 116: 2.62 0.26 0.23; Ga 50: -1.77 -0.96 1.76; Ga 46: -1.79 1.96 0.50; Ga 32: 1.41 0.26 -2.44; O 146: -0.32 2.84 -0.25; O 156: -2.65 0.60 1.40; O 95: 1.48 -1.85 1.96; O 147: -2.20 -0.33 -2.29; O 88: 1.84 2.02 -2.05; Ga 28: 0.31 3.16 -1.94; O 173: 1.58 0.38 3.42; O 123: -1.12 -1.45 3.40; O 131: -3.09 2.13 -0.92; O 78: 2.15 2.88 1.44; O 144: 2.83 -2.59 -0.69; Ga 71: 3.76 -1.17 0.04; In 18: 1.60 -3.53 0.71; In 1: 3.30 2.22 -0.20", "about_this_form": ["The film doesn't go back once this defect is undone, so its changes include a lasting rearrangement."], "atoms": [{"line": "O 1s of atom 166", "is": "a hydroxyl's O", "neighbours_(and_how_many_O_each_metal_has)": "Ga at 1.87 Å (4 O), Ga at 2.20 Å (5 O), Ga at 2.31 Å (5 O); H at 1.008 Å", "from_the_defect_Å": 1.01, "in_the_perfect_film": "Ga at 1.86 Å (4 O), Ga at 1.93 Å (4 O), Ga at 2.00 Å (5 O)", "moved_from_there_Å": 0.5, "initial-state_shift_in_r²SCAN_eV": 0.61, "of_which_the_change_from_the_perfect_film_eV": 0.45, "shift_with_the_hole_eV": {"r²SCAN": 1.05, "LAK": 1.14, "HSE06": 1.05}}, {"line": "Ga 2p of atom 36", "is": "the most changed metal within 4 Å", "neighbours": "O at 1.78, 1.79, 1.83 and 1.93 Å; nearest metal In at 3.02 Å", "from_the_defect_Å": 2.43, "in_the_perfect_film": "O at 1.79, 1.81, 1.82 and 1.93 Å; nearest metal Ga at 2.98 Å", "moved_from_there_Å": 0.9, "initial-state_shift_in_r²SCAN_eV": 0.03, "of_which_the_change_from_the_perfect_film_eV": 0.42, "shift_with_the_hole_eV": {"r²SCAN": 0.02, "LAK": 0.0, "HSE06": 0.04}}], "other_atoms_within_4_Å": {"columns": "the atom (and its neighbours), its distance from the defect in Å, its initial-state shift in r²SCAN, and the change in that from the perfect film, in eV", "rows": ["O 92 (Ga2) 1.63 -0.20 0.16", "Ga 33 (4 O) 2.21 0.05 -0.08", "O 119 (InGa2) 2.55 0.09 0.07", "O 116 (InGa2) 2.65 0.48 0.01", "Ga 50 (5 O, was 4 O) 2.67 -0.17 0.01", "Ga 46 (5 O) 2.70 0.23 0.29", "Ga 32 (4 O) 2.83 0.07 -0.06", "O 146 (InGa2) 2.87 -0.20 0.31", "O 156 (InGa2) 3.06 -0.12 0.07", "O 95 (In2Ga) 3.07 -0.18 -0.01", "O 147 (In2Ga) 3.20 -0.18 0.17", "O 88 (InGa3) 3.41 0.74 0.03", "Ga 28 (4 O) 3.73 -0.12 0.04", "O 173 (InGa2) 3.78 0.15 -0.07", "O 123 (In2Ga2) 3.86 -0.09 -0.05", "O 131 (InGa3) 3.86 0.33 0.16", "O 78 (In2Ga) 3.87 0.12 0.05", "O 144 (InGa2) 3.90 0.17 0.12", "Ga 71 (4 O) 3.94 0.40 0.05", "In 18 (5 O, was 6 O) 3.95 -0.07 0.16", "In 1 (6 O) 3.99 0.20 -0.02"]}, "initial-state_shifts_in_r²SCAN_of_the_cell's_107_O_other_than_a_hydroxyl's": {"mean_change_from_the_perfect_film_of_the_13_within_4_Å_eV": 0.08, "greatest_eV": {"here": 1.12, "at_the_same_sites_in_the_perfect_film": 0.97}, "number_over_+0.8_eV": {"here": 2, "at_the_same_sites_in_the_perfect_film": 2}}, "rough_addition_to_the_shifts_beside_the_defect_if_it_were_alone,_with_no_background_or_free_carriers,_as_a_point_charge_in_the_film's_calculated_static_permittivity_eV": 0.2, "mean_seconds_for_one_hole_on_16_vCPUs,_with_the_last_two_starting_from_r²SCAN's_orbitals": {"the start in PBEsol": 283, "r²SCAN": 473, "LAK": 552, "HSE06": 3000}, "run_times": ["r²SCAN ground state, with core levels and field gradients, in VASP, 2 runs (180 to 181 atoms): 702 to 742 s each on 16 vCPUs (AMD EPYC, Intel Xeon).", "single points with a core hole in r²SCAN, then LAK, then HSE06, in VASP, 2 runs (181 atoms): 4,248 to 4,370 s each on 16 vCPUs (AMD EPYC, Intel Xeon).", "LAK ground state, with core levels and field gradients, in VASP (181 atoms): 939 s on 16 vCPUs (AMD EPYC).", "HSE06 ground state, with core levels and field gradients, in VASP (181 atoms): 5,062 s on 16 vCPUs (AMD EPYC)."]}